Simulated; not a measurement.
{"formula": "La4IrSe2S", "space_group": "P2/m", "property": "relaxed structure and formation energy", "method": {"name": "r²SCAN+rVV10", "program": "dft"}, "notes": ["A learned potential took the relaxation's first steps, and DFT finished it. No distortion of lower symmetry was looked for, except any that an order of spins or orbitals brings, so the crystal may be unstable against one.", "The values with spin–orbit coupling rest on a further run, with no atom moved. All the others leave it out.", "The hull is built from a list of measured and predicted phases of these elements, in the same method. Most of those were relaxed by a learned potential and then loosely by DFT, which in a few left the potential's cell as it was.", "In our tests the cohesive energies of 22 transition metals missed by 0.4 eV per atom on average, and a compound carries its elements' errors in proportion.", "The states at the Fermi level are averaged over about 0.1 eV.", "A label such as La1 counts that element's sites, in the structure's order.", "The formation energy is relative to double hcp La, fcc Ir, trigonal Se and orthorhombic S₈.", "Our list of phases has no other structure of this formula, so none was compared."], "structure": {"cell": {"a": 7.447, "b": 4.172, "c": 7.538, "beta": 110.12}, "sites": [["La", "2m", 0.2558, 0, 0.7592], ["La", "2n", 0.2266, 0.5, 0.2216], ["Ir", "1a", 0, 0, 0], ["Se", "1f", 0, 0.5, 0.5], ["Se", "1g", 0.5, 0, 0.5], ["S", "1e", 0.5, 0.5, 0]], "relaxed_in": "r²SCAN+rVV10", "before_relaxation": {"source": "a calculated one from the Alexandria database", "space_group": "P2/m", "cell": {"a": 7.425, "b": 4.202, "c": 7.523, "beta": 109.09}, "sites": [["La", "2m", 0.2527, 0, 0.7635], ["La", "2n", 0.2338, 0.5, 0.2272], ["Ir", "1a", 0, 0, 0], ["Se", "1f", 0, 0.5, 0.5], ["Se", "1g", 0.5, 0, 0.5], ["S", "1e", 0.5, 0.5, 0]]}}, "values": {"formation_energy_eV_per_atom": -1.933, "energy_above_hull_meV_per_atom": 16, "cohesive_energy_eV_per_atom": 6.06, "band_gap_eV": 0.0, "states_at_fermi_level_per_eV_per_atom": 0.63, "unenhanced_sommerfeld_coefficient_mJ_per_K2_per_mol_of_atoms": 1.49, "density_g_per_cm3": 7.08, "volume_Å3_per_atom": 27.48, "magnetic_order": "none", "formation_energy_with_spin_orbit_eV_per_atom": -1.926, "band_gap_with_spin_orbit_eV": 0.0, "states_at_fermi_level_with_spin_orbit_per_eV_per_atom": 0.58, "dimensions_of_bonding": 3, "is_polar": false, "nearest_neighbours_Å": {"La–Ir": 2.84, "La–S": 2.95, "La–Se": 3.04}, "neighbours": {"La1": "2 S at 2.95 Å, 3 Se (2 at 3.04 and 1 at 3.09 Å) and 1 Ir at 3.05 Å", "La2": "2 Ir at 2.84 Å, 1 S at 3.05 Å and 3 Se (1 at 3.11 and 2 at 3.16 Å)", "Ir": "6 La (4 at 2.84 and 2 at 3.05 Å) [octahedron, angles 85 to 95°]", "Se1": "6 La (4 at 3.04 and 2 at 3.11 Å)", "Se2": "6 La (2 at 3.09 and 4 at 3.16 Å)", "S": "6 La (4 at 2.95 and 2 at 3.05 Å)"}, "shortest_distances_of_other_pairs_Å": {"La–La": 3.85}, "lowest_mixture_of_other_formulas": [{"formula": "La8IrSe4S3", "space_group": "R-3m", "share_of_atoms": 0.667, "formation_energy_eV_per_atom": -2.165, "structure_is_from": "Alexandria"}, {"formula": "La3IrSe2", "space_group": "Fddd", "share_of_atoms": 0.25, "formation_energy_eV_per_atom": -1.77, "structure_is_from": "Alexandria"}, {"formula": "LaIr", "space_group": "P6_3/mmc", "share_of_atoms": 0.083, "formation_energy_eV_per_atom": -0.748, "structure_is_from": "Alexandria"}], "energy_above_that_mixture_meV_per_atom": 16}, "notes_on_the_results": {"notes": ["Through its 3 Se and 2 S, La1 shares edges with 8 La, and corners with 9 La (La–S/Se–La 86 to 180°). Through its 3 Se and 1 S, La2 shares edges with 5 La, and corners with 10 La (La–S/Se–La 83 to 180°). That count leaves out Ir.", "No lower state came from starting with parallel or opposed spins. The relaxation ended with a net 0.19 μB in its cell of 8 atoms, which counts as only a trace, so the final run had no spin."], "on_the_method": {"known_error": "On compounds with a large volume per atom in our tests, it missed measured formation enthalpies by 0.06 eV per atom and volumes by 1.7% on average. Its competing phases and elements may have used any of our builds. Put on one zero, their energies agreed within 0.13 meV per atom in nine of ten, but about one magnetic run in fifty ended in another state."}}, "run_times": {"relaxation_and_ground_state": ["The learned potential PET-MAD, first guess at the structure, which DFT may not use (8 atoms): 15 s on 4 vCPUs (Intel Xeon).", "r²SCAN+rVV10 single point, 3 runs (8 atoms): from 11 s (144 k-points, light settings) to 25 s (48 k-points, spin-polarised) on 4 vCPUs (AMD EPYC), summing to 51 s.", "r²SCAN+rVV10 single point, 9 runs: from 7 s (8 atoms, 144 k-points, spin-polarised, light settings) to 26 s (16 atoms, 80 k-points, spin-polarised, light settings) on 16 vCPUs (AMD EPYC), summing to 2.0 min.", "r²SCAN+rVV10 relaxation, 2 runs (8 atoms, 168 k-points, spin-polarised, 7 steps): 44 to 53 s each on 16 vCPUs (AMD EPYC).", "r²SCAN+rVV10 single point with band energies (8 atoms, 224 k-points, bands at 299 k-points): 13 s on 16 vCPUs (AMD EPYC).", "r²SCAN+rVV10 single point with density of states (8 atoms, 105 k-points, 840-point k-mesh for the density of states): 12 s on 16 vCPUs (AMD EPYC).", "r²SCAN+rVV10+SOC single point with density of states (8 atoms, 105 k-points, 840-point k-mesh for the density of states): 53 s on 16 vCPUs (AMD EPYC).", "Together these used 83 vCPU-minutes."]}}